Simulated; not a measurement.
{"formula": "Pd3Pt4Sn", "space_group": "Pmma", "property": "plasma frequency and Fermi velocity", "method": {"name": "r²SCAN", "program": "The DFT code and BoltzTraP2 26.3.1", "known_error": "In our tests on 28 metals, its plasma frequencies missed the measured ones by 13% in the median and were mostly too high, most of all in the magnets Fe and FeSn, at 1.7 and 2.6 times the measured."}, "notes": ["BoltzTraP2 interpolated the bands from 6780 irreducible k-points. The sums over the Fermi surface are at 300 K, without spin–orbit coupling. The plasma frequency is Drude's, unscreened. All electrons are taken to have one mean free path λ, which isn't calculated. Correlations that make electrons heavier are left out."], "values": {"plasma_frequency_eV": 4.19, "rms_fermi_velocity_1e5_m_per_s": 3.5, "resistivity_times_mean_free_path_1e-16_ohm_m2": 10.9, "lowest_plasma_frequency_eV": 3.6, "highest_plasma_frequency_eV": 4.69, "resistivity_times_mean_free_path_along_best_axis_1e-16_ohm_m2": 8.23, "resistivity_times_mean_free_path_along_worst_axis_1e-16_ohm_m2": 14.7}, "structure": {"cell": {"a": 9.225, "b": 5.575, "c": 4.863}, "sites": [["Pd", "2a", 0, 0, 0], ["Pd", "2e", 0.25, 0, 0.3196], ["Pd", "2f", 0.25, 0.5, 0.3246], ["Pt", "4h", 0, 0.2483, 0.5], ["Pt", "4k", 0.25, 0.2434, 0.8166], ["Sn", "2b", 0, 0.5, 0]], "relaxed_in": "r²SCAN", "starting_structure": "a calculated one from the Alexandria database"}, "ground_state": {"method": "r²SCAN", "program": "dft", "energy_above_hull_meV_per_atom": 41, "magnetic_order": "none"}, "notes_on_the_results": {"notes": ["The plasma frequency is 4.69 eV along b, 4.22 along c and 3.60 along a, with a root mean square of 4.19. On their own k-mesh, these sums have 0.86 states per eV and atom at the Fermi level.", "The resistivity times λ is 8.23 × 10⁻¹⁶ Ω m² along b, 11.7 along c and 14.7 along a, with a harmonic mean of 10.9."]}, "run_times": {"this_property": ["r²SCAN single point with band energies, 25 runs (16 atoms, 180 k-points): from 24 s (bands at 617 k-points) to 73 s (bands at 616 k-points) on 16 vCPUs, summing to 22 min.", "BoltzTraP2, band interpolation and Boltzmann transport, 5 runs (16 atoms): from 5 s (15 bands, 69 irreducible k-points) to 37 s (16 bands, 2,436 irreducible k-points) on 4 vCPUs (AMD EPYC), summing to 64 s.", "BoltzTraP2, band interpolation and Boltzmann transport (16 atoms, 16 bands, 6,780 irreducible k-points): 2.8 min on 32 vCPUs (AMD EPYC).", "Together these used 7.4 vCPU-hours."]}}